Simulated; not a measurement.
{"material": "ZrSi on Ga₂AsP(001)", "family": "semiconductors under one contact", "design": {"semiconductor": "Ga2AsP", "face": "(001)", "contact": "ZrSi"}, "name": "ZrSi on Ga₂AsP(001)", "semiconductor": "Ga2AsP", "semiconductor_face": "(001)", "contact": "ZrSi", "contact_structure": "FeB type", "contact_space_group": "Pnma", "spin": "none, so any magnetic order is left out", "terminating_element": null, "segregated_element": null, "method": "Periodic cells of alternating semiconductor and contact, each with two interfaces and its own orientation of the contact, which takes the strain. The learned potential PET-MAD chose each cell's endings and arrangement. Our DFT code then relaxed all but the semiconductor's middle in r²SCAN (PAW, 480 eV). A barrier joins r²SCAN's Fermi level to the bulk's HSE06 band edges through the electrostatic potential in that middle, with spin–orbit coupling in the valence edge. It and the interface energy are means of the cell's two interfaces. The interface energy is against the bulk semiconductor and the strained contact, whose strain energy is the learned potential's, at the chemical potentials given, which are in the middle of any range that is left free, and against the pure element for any added atoms. That with no reservoir has each cell at the potentials that favour it least, of those that the two crystals allow with the difference between the two mixed elements held as given. A relaxation has settled once its forces are under 0.12 eV/Å and the next step promises under 0.03 eV, or once they are under 0.35 eV/Å and two steps have gained under 0.03 eV.", "check_against_measurements": {"summary": "The calculated electron barriers were compared with 84 published values, for cleanly laid metals and a few silicides on 16 semiconductors, and their difference between two semiconductors under one contact was 0.42 eV off (root mean square), or 0.38 eV without two partly finished cases. Diamond, SiC, GaN and ZnO were then set aside, as their barriers had been 0.6 to 1.2 eV off in separate checks of changing the contact, and on the other eleven it was 0.30 eV off, against 0.58 eV for predicting none, with barriers that were 0.16 eV too low on average, and nearly 0.4 eV on ZnS, ZnTe and CdTe. The difference between two contacts on one III–V crystal was worse than predicting none, and so was that between two nitrides or other such compounds on Si or Ge. On Ge, counting a later comparison, six of the seven contacts that were calculated under 0.35 eV measure 0.49 to 0.60. The ordered alloys, InAs, GaSb, AlSb, AlP, BP, BAs, BeTe, CdSe, the polar faces of CdS, compound contacts on any of these but Si and Ge, hole barriers, interface energies and the effect of changing the face are unchecked.", "properties": {"electron barrier": {"bar": "missed, with an error in a change of 0.42 eV, against a bar of 0.40 and 1.50 for predicting no change, once two partly finished cases are counted", "least_change_taken_as_resolved": "0.45 eV"}}, "failed": {"a barrier's change between two contacts on one III–V crystal": "an error in a change of 0.22 eV, against a bar of 0.40 and 0.17 for predicting no change", "a barrier's change between two nitrides or other such compounds on Si or Ge": "an error in a change of 0.36 eV, against a bar of 0.40 and 0.26 for predicting no change"}}, "notes": ["with one cell, the barrier is that of the arrangement found, and another search could give a different one", "arsenic's chemical potential is against its layers as r²SCAN relaxed them, which lie much further apart than in grey arsenic", "every interface is clean and at 0 K; the search lets the outer 3 to 4 Å of each crystal mix, which for a reactive metal can take up most or all of the contact, as that may be only 11 Å thick", "the search is short and can miss the lowest arrangement, and the barriers have no image lowering or band bending", "the k-mesh is shifted to leave out the zone's centre, so states at a band's very edge aren't sampled; a negative barrier means that the Fermi level lies in the band, and its size is rough", "VASP supplied the band edges' small steps from the k-mesh to the true extrema, and the spin–orbit shift", "the two mixed elements' chemical potentials differ as the energies of formation of GaAs and GaP do, or as nearly as the contact allows", "Ga₂AsP is an ordered crystal, which stands for the alloy with equal parts"], "caution": "Some of these results are doubtful; see the notes after them.", "electron_barrier_eV": 0.93, "hole_barrier_eV": 0.88, "hse06_band_gap_eV": 1.81, "interface_energy_J_per_m2": 0.66, "interface_energy_with_no_reservoir_J_per_m2": 1.77, "values_are": "means over the cells", "cells_without_a_result": 0, "barrier_standard_error_eV": 0.14, "barrier_standard_error_is": "from the 0.14 eV by which such a contact's cells usually scatter", "chemical_potentials_against_the_elements_eV": {"Ga": -0.44, "As": -0.44, "P": -0.59, "Zr": -0.99, "Si": -0.99}, "cells": [{"contact_face": "(100)", "contact_strains_percent": [4.6, -2.3], "area_angstrom2": 61.8, "formula": "As22Ga36P20Si24Zr30", "electron_barrier_eV": 0.93, "hole_barrier_eV": 0.88, "interface_energy_J_per_m2": 0.66, "k_mesh": [6, 2, 1], "largest_force_eV_per_angstrom": 0.1, "relaxation_settled": true, "thickest_mixed_layer_angstrom": 0.0, "contact_atoms": 54, "contact_atoms_over_3.6_angstrom_from_the_semiconductors": 41, "structure_from_the_learned_potential": {"lattice_angstrom": [[3.93, 3.931, 0.0], [-7.861, 7.861, 0.0], [-4.568, 0.657, 43.165]], "species": ["Si", "Si", "Si", "Si", "Si", "Si", "Zr", "Zr", "Zr", "Zr", "Zr", "Zr", "P", "P", "As", "P", "P", "Ga", "Ga", "Ga", "Ga", "As", "As", "As", "As", "Ga", "Ga", "Ga", "Ga", "P", "P", "P", "P", "Ga", "Ga", "Ga", "Ga", "As", "As", "As", "As", "Ga", "Ga", "Ga", "Ga", "P", "P", "P", "P", "Ga", "Ga", "Ga", "Ga", "As", "As", "As", "As", "Ga", "Ga", "Ga", "Ga", "P", "P", "P", "P", "Ga", "Ga", "Ga", "Ga", "As", "As", "As", "As", "Ga", "Ga", "Ga", "Ga", "P", "P", "P", "P", "Ga", "Ga", "Ga", "Ga", "As", "As", "As", "As", "As", "Zr", "Zr", "Zr", "Zr", "Zr", "Zr", "Si", "Si", "Si", "Si", "Si", "Si", "Zr", "Zr", "Zr", "Zr", "Zr", "Zr", "Si", "Si", "Si", "Si", "Si", "Si", "Zr", "Zr", "Zr", "Zr", "Zr", "Zr", "Si", "Si", "Si", "Si", "Si", "Si", "Zr", "Zr", "Zr", "Zr", "Zr", "Zr"], "cartesian_positions_angstrom": [[-6.233, 8.184, -16.554], [-1.012, 2.953, -16.544], [-3.614, 5.556, -16.538], [1.365, 2.66, -15.979], [-1.248, 5.355, -15.971], [-3.867, 7.932, -15.952], [-1.978, 9.818, -15.047], [3.259, 4.578, -14.996], [0.636, 7.21, -14.967], [-0.0, 3.95, -14.062], [-5.199, 9.192, -13.979], [-2.668, 6.549, -13.968], [-6.952, 7.354, -13.195], [-0.961, 8.376, -13.167], [1.969, 5.87, -12.939], [-1.972, 4.511, -12.471], [1.959, 3.359, -12.453], [-3.928, 7.869, -11.559], [-0.012, 3.929, -11.101], [-3.982, 11.628, -11.063], [-3.868, 4.085, -11.064], [0.006, 5.952, -9.759], [-0.006, 1.903, -9.761], [-3.976, 6.072, -9.748], [-3.882, 9.649, -9.741], [-1.988, 5.935, -8.327], [-5.875, 9.786, -8.326], [-1.965, 1.962, -8.291], [-5.892, 5.894, -8.266], [-1.953, 7.858, -6.942], [-5.908, 7.86, -6.944], [1.964, 3.909, -6.98], [-1.965, 3.948, -6.981], [-3.93, 3.931, -5.61], [-3.93, 7.862, -5.61], [0.0, 0.0, -5.61], [0.0, 3.931, -5.61], [-3.93, 5.896, -4.171], [-3.93, 9.827, -4.171], [0.0, 1.965, -4.171], [0.0, 5.896, -4.171], [-1.965, 9.827, -2.731], [-5.896, 9.827, -2.731], [1.965, 5.896, -2.731], [-1.965, 5.896, -2.731], [-1.965, 7.862, -1.39], [-5.896, 7.862, -1.39], [1.965, 3.931, -1.39], [-1.965, 3.931, -1.39], [-3.93, 3.931, -0.048], [-3.93, 7.862, -0.048], [0.0, 0.0, -0.048], [0.0, 3.931, -0.048], [-3.93, 5.896, 1.39], [-3.93, 9.827, 1.39], [0.0, 1.965, 1.39], [0.0, 5.896, 1.39], [-1.965, 9.827, 2.83], [-5.896, 9.827, 2.83], [1.965, 5.896, 2.83], [-1.965, 5.896, 2.83], [-1.965, 7.862, 4.172], [-5.896, 7.862, 4.172], [1.965, 3.931, 4.172], [-1.965, 3.931, 4.172], [-3.93, 3.931, 5.513], [-3.93, 7.862, 5.513], [0.0, 0.0, 5.513], [0.0, 3.931, 5.513], [-3.901, 5.896, 6.974], [-3.96, 9.827, 6.973], [-0.004, 1.952, 6.939], [0.004, 5.908, 6.939], [-1.966, 9.827, 8.359], [-1.965, 1.966, 8.363], [-1.916, 5.859, 8.413], [1.916, 2.006, 8.413], [-5.948, 7.85, 9.742], [-1.916, 7.873, 9.743], [1.791, 3.987, 9.752], [-1.788, 3.876, 9.75], [-3.793, 3.96, 10.917], [3.793, 3.911, 10.923], [-3.933, 7.853, 10.995], [0.005, 3.932, 11.543], [-4.604, 9.821, 12.344], [-3.257, 5.894, 12.362], [-5.911, 5.908, 13.031], [0.563, 6.897, 13.132], [-0.538, 0.955, 13.15], [-1.309, 5.158, 14.042], [1.336, 2.713, 14.057], [-3.913, 7.872, 14.086], [-4.584, 4.578, 15.045], [-3.277, 11.129, 15.061], [-1.968, 1.964, 15.155], [-2.513, 6.626, 16.006], [-5.189, 9.24, 16.017], [0.072, 4.009, 16.038], [-4.906, 6.867, 16.595], [-2.307, 4.262, 16.607], [0.336, 1.64, 16.611], [-2.899, 8.89, 17.541], [2.349, 3.648, 17.549], [-0.281, 6.276, 17.554], [-3.549, 5.622, 18.618], [-6.167, 8.235, 18.615], [-0.933, 2.997, 18.619], [-1.637, 7.536, 19.555], [-4.254, 10.15, 19.553], [0.985, 4.912, 19.555], [-5.819, 5.97, 20.141], [-0.578, 0.728, 20.14], [-3.2, 3.352, 20.143], [-3.906, 7.882, 21.08], [1.336, 2.642, 21.079], [-1.286, 5.264, 21.082], [-4.56, 4.608, 22.148], [-7.178, 7.228, 22.145], [-1.938, 1.987, 22.146], [-2.545, 6.626, 23.085], [-5.163, 9.248, 23.082], [0.079, 4.006, 23.084], [-4.908, 6.88, 23.673], [0.33, 1.639, 23.671], [-2.29, 4.257, 23.672], [-2.893, 8.9, 24.605], [2.35, 3.652, 24.61], [-0.276, 6.273, 24.608], [-3.552, 5.613, 25.68], [-6.171, 8.242, 25.674], [-0.928, 2.997, 25.678]]}, "structure_relaxed_in_r2scan": {"lattice_angstrom": [[3.93, 3.931, 0.0], [-7.861, 7.861, 0.0], [-4.563, 0.649, 43.061]], "species": ["Si", "Si", "Si", "Si", "Si", "Si", "Zr", "Zr", "Zr", "Zr", "Zr", "Zr", "P", "P", "As", "P", "P", "Ga", "Ga", "Ga", "Ga", "As", "As", "As", "As", "Ga", "Ga", "Ga", "Ga", "P", "P", "P", "P", "Ga", "Ga", "Ga", "Ga", "As", "As", "As", "As", "Ga", "Ga", "Ga", "Ga", "P", "P", "P", "P", "Ga", "Ga", "Ga", "Ga", "As", "As", "As", "As", "Ga", "Ga", "Ga", "Ga", "P", "P", "P", "P", "Ga", "Ga", "Ga", "Ga", "As", "As", "As", "As", "Ga", "Ga", "Ga", "Ga", "P", "P", "P", "P", "Ga", "Ga", "Ga", "Ga", "As", "As", "As", "As", "As", "Zr", "Zr", "Zr", "Zr", "Zr", "Zr", "Si", "Si", "Si", "Si", "Si", "Si", "Zr", "Zr", "Zr", "Zr", "Zr", "Zr", "Si", "Si", "Si", "Si", "Si", "Si", "Zr", "Zr", "Zr", "Zr", "Zr", "Zr", "Si", "Si", "Si", "Si", "Si", "Si", "Zr", "Zr", "Zr", "Zr", "Zr", "Zr"], "cartesian_positions_angstrom": [[-6.22, 8.196, -16.531], [-1.021, 2.967, -16.519], [-3.618, 5.568, -16.53], [1.349, 2.663, -15.976], [-1.245, 5.356, -15.965], [-3.868, 7.933, -15.93], [-1.968, 9.839, -15.061], [3.279, 4.604, -15.017], [0.633, 7.221, -14.982], [-0.007, 3.954, -14.043], [-5.187, 9.223, -13.998], [-2.71, 6.506, -13.972], [-6.908, 7.419, -13.185], [-1.03, 8.326, -13.149], [1.958, 5.88, -12.982], [-1.92, 4.582, -12.399], [1.917, 3.29, -12.401], [-3.902, 7.868, -11.551], [-0.002, 3.925, -11.08], [-4.002, 11.632, -11.091], [-3.856, 4.091, -11.098], [0.02, 5.964, -9.758], [-0.018, 1.892, -9.751], [-3.963, 6.068, -9.734], [-3.889, 9.655, -9.734], [-1.98, 5.933, -8.32], [-5.878, 9.785, -8.319], [-1.966, 1.964, -8.277], [-5.89, 5.895, -8.267], [-1.953, 7.864, -6.935], [-5.907, 7.857, -6.935], [1.962, 3.91, -6.969], [-1.962, 3.95, -6.968], [-3.93, 3.931, -5.61], [-3.93, 7.862, -5.61], [0.0, 0.0, -5.61], [0.0, 3.931, -5.61], [-3.93, 5.896, -4.171], [-3.93, 9.827, -4.171], [0.0, 1.965, -4.171], [0.0, 5.896, -4.171], [-1.965, 9.827, -2.731], [-5.896, 9.827, -2.731], [1.965, 5.896, -2.731], [-1.965, 5.896, -2.731], [-1.965, 7.862, -1.39], [-5.896, 7.862, -1.39], [1.965, 3.931, -1.39], [-1.965, 3.931, -1.39], [-3.93, 3.931, -0.048], [-3.93, 7.862, -0.048], [0.0, 0.0, -0.048], [0.0, 3.931, -0.048], [-3.93, 5.896, 1.39], [-3.93, 9.827, 1.39], [0.0, 1.965, 1.39], [0.0, 5.896, 1.39], [-1.965, 9.827, 2.83], [-5.896, 9.827, 2.83], [1.965, 5.896, 2.83], [-1.965, 5.896, 2.83], [-1.965, 7.862, 4.172], [-5.896, 7.862, 4.172], [1.965, 3.931, 4.172], [-1.965, 3.931, 4.172], [-3.93, 3.931, 5.513], [-3.93, 7.862, 5.513], [0.0, 0.0, 5.513], [0.0, 3.931, 5.513], [-3.907, 5.898, 6.971], [-3.962, 9.825, 6.972], [-0.008, 1.954, 6.938], [0.002, 5.908, 6.938], [-1.97, 9.825, 8.365], [-1.969, 1.966, 8.375], [-1.925, 5.865, 8.42], [1.914, 1.996, 8.423], [-5.957, 7.842, 9.749], [-1.921, 7.878, 9.752], [1.797, 3.978, 9.752], [-1.807, 3.888, 9.747], [-3.8, 3.962, 10.966], [3.789, 3.894, 10.968], [-3.941, 7.859, 11.011], [-0.005, 3.954, 11.525], [-4.661, 9.796, 12.343], [-3.227, 5.913, 12.352], [-5.909, 5.894, 13.098], [0.51, 6.833, 13.136], [-0.474, 0.98, 13.164], [-1.338, 5.123, 14.07], [1.344, 2.726, 14.098], [-3.907, 7.865, 14.102], [-4.576, 4.58, 15.096], [-3.241, 11.158, 15.124], [-1.952, 1.975, 15.196], [-2.509, 6.627, 16.038], [-5.184, 9.23, 16.045], [0.069, 4.006, 16.055], [-4.89, 6.861, 16.611], [-2.295, 4.258, 16.633], [0.345, 1.651, 16.626], [-2.9, 8.881, 17.539], [2.333, 3.641, 17.554], [-0.287, 6.259, 17.567], [-3.546, 5.617, 18.648], [-6.165, 8.234, 18.63], [-0.93, 2.992, 18.644], [-1.626, 7.544, 19.552], [-4.246, 10.158, 19.548], [0.994, 4.918, 19.554], [-5.818, 5.967, 20.124], [-0.574, 0.724, 20.123], [-3.196, 3.348, 20.133], [-3.893, 7.89, 21.041], [1.351, 2.652, 21.044], [-1.269, 5.278, 21.046], [-4.55, 4.616, 22.128], [-7.162, 7.24, 22.122], [-1.926, 1.997, 22.121], [-2.545, 6.62, 23.04], [-5.162, 9.244, 23.032], [0.077, 4.001, 23.041], [-4.898, 6.886, 23.615], [0.338, 1.642, 23.61], [-2.281, 4.259, 23.617], [-2.894, 8.894, 24.513], [2.347, 3.649, 24.522], [-0.279, 6.267, 24.532], [-3.558, 5.608, 25.617], [-6.183, 8.231, 25.597], [-0.93, 2.977, 25.607]]}}], "notes_on_the_results": {"notes": ["in cell 1 the two interfaces together are rich in the semiconductor's anions, as the search could choose among a face's endings and add atoms; a real contact with fewer to draw on could have another barrier", "the search could add or remove atoms at the chemical potentials given, as if from a reservoir, and the interface energy includes what that gained; had the two crystals been their only source, with pure elements left over or the alloy's proportions shifted, the same cells would give 1.77 J/m², or less if those elements reacted in turn", "along (001) this ordered alloy is a stack of pure planes, and the search tried only three of each face's four endings, so which parent compound's layer meets the contact, and a surplus of up to a plane, may come from that limit or from only a slight preference"]}, "run_times": ["structure search with the learned potential PET-MAD (132 atoms): 885 s on 16 vCPUs (AMD EPYC).", "r²SCAN relaxation in our DFT code (132 atoms): 101 s on 16 vCPUs (AMD EPYC).", "r²SCAN single point in our DFT code (132 atoms): 433 s on 16 vCPUs (AMD EPYC)."]}